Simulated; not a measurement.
{"formula": "NdCdGa", "space_group": "P-62m", "property": "electron–phonon coupling and superconductivity", "method": {"name": "An attempt at harmonic phonons and their coupling to the electrons by linear response in r²SCAN, without spin–orbit coupling, and then at the isotropic Eliashberg equations, with an assumed μ* of 0.13, the conventional value (arXiv:cond-mat/9604124), which we take at the phonons' root mean square energy", "program": "our DFT code"}, "notes": ["Our DFT code relaxed the crystal again in r²SCAN, where its volume is the same. Linear response gave its harmonic phonons and their coupling to the electrons, on a mesh that stands for a supercell 13 Å wide. The electrons' smearing of 0.4 eV, with which the phonons were calculated, can hide a weak charge-density wave. For the sums over the Fermi surface, the phonons and their coupling were interpolated onto a much denser mesh.", "The 4f moments of Nd, which would break the pairs and could remove any transition, are left out.", "The remaining notes are on the crystal's structure and ground state.", "Nd is calculated as trivalent, with its 4f electrons held in the core, so their moment and levels are left out. Its PAW file is pslibrary's, regenerated with an added f projector that was set by agreement with VASP."], "caution": "Some of these results are doubtful; see the notes after them.", "structure": {"cell": {"a": 7.398, "c": 4.486}, "sites": [["Nd", "3f", 0.4208, 0, 0], ["Cd", "3g", 0.7528, 0, 0.5], ["Ga", "1a", 0, 0, 0], ["Ga", "2d", "1/3", "2/3", 0.5]], "relaxed_in": "r²SCAN", "starting_structure": "a calculated one from the Materials Project"}, "values": {"electron_phonon_coupling_lambda": null, "superconducting_temperature_without_4f_moments_K": null}, "ground_state": {"method": "r²SCAN", "program": "our DFT code", "energy_above_hull_meV_per_atom": 0, "magnetic_order_without_4f_moments": "none"}, "notes_on_the_results": {"notes": ["No value is given. It is a semimetal or a poor metal, with a plasma energy of 1.4 eV in r²SCAN, whose few carriers depend too much on the functional and the mesh.", "The run's numbers follow all the same. They may be far off.", "Coupling: λ = 0.12, with 0.13 states per eV per atom at r²SCAN's Fermi level. The phonons that couple have a logarithmic mean of 11.9 meV and a root mean square of 14.0 meV, so λ⟨ω²⟩ = 24 meV². That product goes inversely as the mass of the atoms that move, so it weighs light atoms most, and compares the strength of scattering only between crystals of like masses. The highest phonon is 21.5 meV.", "Phonons under 12.9 meV give half of λ. By wavevector, the 10% of the zone that couples most strongly gives half. The three lowest of the 27 branches give 19%. By the atoms that move, Nd gives 0.04, Cd gives 0.03 and Ga gives 0.05.", "Transition: the isotropic Eliashberg equations give none down to 0.1 K with an assumed repulsion of μ* = 0.13, or even 0.10.", "The coupling makes the electrons 1 + λ = 1.12 times as heavy, and with that their heat capacity over the temperature is γ = 1.02 mJ/(mol K²) per formula unit. The bands alone give a plasma energy of E = 1.4 eV and a Fermi speed of v = 0.38 × 10⁶ m/s, in the mean over directions. With no isotropic transition, no gap, penetration depth or coherence length is given.", "With an eighth of the points on the mesh for the Fermi surface, λ comes out 6% lower. That is usually mostly the coarser mesh's own error, and no error bar. The full mesh's density of states is within 3% of the converged one. The phonons' own mesh wasn't refined. At q = (0, 0, 0.5) and q = (0.5, 0, 0.5) in the reciprocal axes of the cell that is given, where a distortion would double the primitive cell, the phonons are merely interpolated, so an instability there could be missed."], "on_the_method": {"known_error": "In our tests on 39 superconductors it gave 0.3 to 5.5 times the measured transition temperature, and typically 1.3 times, on 20 its λ was typically 1.5 times the value inferred from experiment, and a few metals that hardly superconduct, or don't, got transitions of up to 12 K, but no crystal in those tests has 4f moments. Those runs had passed the checks that this one failed."}}, "run_times": {"this_property": ["Our DFT code, r²SCAN single point, 2 runs (9 atoms): 11 s (45 k-points) and 55 s (539 k-points) on 4 vCPUs (Intel Xeon).", "Our DFT code, r²SCAN relaxation (9 atoms, 225 k-points, 2 steps): 24 s on 4 vCPUs (Intel Xeon).", "Our DFT code, r²SCAN DFPT electron–phonon coupling with its ground state, Boltzmann resistivity and Eliashberg equations (9 atoms, 96 k-points, 12-point q-mesh, 2,592-point fine k- and q-mesh): 26 min on 60 vCPUs (Intel Xeon).", "Together these used 26 vCPU-hours."]}}